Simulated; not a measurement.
{"formula": "IrS2", "space_group": "C2/m", "property": "optical response and colour of a metal", "method": {"name": "r²SCAN", "program": "dft", "known_error": "In our tests on 21 metals, its reflectance near 633 nm missed the measured one by 4 percentage points in the median, but by 19 to 28 in copper, TiN and AuAl₂, and in an earlier test by 38 in VN."}, "notes": ["The spectrum is that of independent particles, without local fields or spin–orbit coupling. The free electrons' damping isn't calculated, but taken as 0.1 eV. The transitions between bands are smeared by 0.1 eV, and their lifetimes, which would smooth peaks and dips, are left out.", "A reflectance is a flat surface's at normal incidence, and the colour is that of its mirror reflection in daylight. They and ε are means over polarisations. The film is free-standing and has that mean ε, and the sunlight is AM1.5G. The sphere is far smaller than the wavelength, and a value for a range is a mean over photon energy. The dip is the lowest clear local minimum from 390 to 750 nm, and its place is only rough.", "The lowest plasmon is taken as the first energy at which ε₁ rises through zero with an ε₂ under 2, or under 5 if that zero is sharp. The strongest peak of energy loss can lie far higher. Over 8 eV ε₁ often grazes zero, so the plasmon can be many eV wide, and another zero could have counted. Its energy hasn't been tested against measurement."], "values": {"unscreened_plasma_energy_of_free_electrons_eV": 2.05, "least_unscreened_plasma_energy_over_polarisations_eV": 1.52, "polarisation_of_plasmon_and_onset": "in the direction in which the crystal conducts best", "lowest_plasmon_eV": 23.19, "interband_onset_eV": null, "reflectance_percent": {"450 nm": 43, "550 nm": 42, "633 nm": 38, "650 nm": 37}, "permittivity_at_633_nm": {"ε1": 13, "ε2": 8.5}, "dip_in_reflectance": {"wavelength_nm": 670, "reflectance_percent": 37}, "interband_ε2": {"0.5 eV": 14, "0.75 eV": 9.7, "1 eV": 12, "1.25 eV": 14, "1.5 eV": 13, "2 eV": 8.7, "3 eV": 15, "5 eV": 9.5}, "colour_CIELAB": {"L*": 70, "a*": -1, "b*": -3, "C*": 3}, "sunlight_absorbed_by_an_opaque_piece_percent": 59, "daylight_through_a_10_nm_film_percent": 33, "width_of_hyperbolic_range_eV": 0.1, "absorption_of_a_small_sphere_in_water_um2_per_um3": {"400 to 700 nm": 7.6, "700 to 1350 nm": 3.6}, "mean_interband_ε2_from_800_to_2500_nm": 12}, "structure": {"cell": {"a": 17.638, "b": 3.578, "c": 4.748, "beta": 90.24}, "sites": [["Ir", "2a", 0, 0, 0], ["Ir", "4i", 0.341, 0, 0.4924], ["S", "4i", 0.1211, 0, 0.7905], ["S", "4i", 0.2189, 0, 0.2628], ["S", "4i", 0.4572, 0, 0.7138]], "relaxed_in": "r²SCAN", "starting_structure": "a calculated one from the Alexandria database"}, "ground_state": {"method": "r²SCAN", "program": "dft", "energy_above_hull_meV_per_atom": 49, "magnetic_order": "none"}, "notes_on_the_results": {"notes": ["The free electrons' plasma energy is 2.05 eV (2.4 along b, 2.2 at 21° from c and 1.5 at 21° from a). The plasmon is given for light polarised in the direction in which the crystal conducts best. That polarisation's ε₁ first rises through zero at 0.61 eV, but with an ε₂ of 4.6 that is too damped to count as a plasmon. With such a loss a zero counts only if its width is under a fifth of its energy, and this one's width is 0.16 eV, which depends on the assumed damping. The lowest zero that is sharp, or has little loss, is the plasmon at 23.19 eV.", "Up to 8 eV, the mean ε₂ of the transitions between bands has local peaks of 13 at 0.6 eV, 15 at 1.2 eV and 16 at 3.3 eV. For light polarised in the direction in which the crystal conducts best, the ε₂ of the transitions between bands is already over 1 at 0.3 eV, the lowest energy that is looked at, so no onset is given. A clear window, in which it stays under 1 just above the plasmon, is looked for only where the plasmon lies under 5 eV.", "At 633 nm, depending on the polarisation, the reflectance runs from 35 to 41%, a contrast of 6 points.", "Between 0.5 and 5 eV, a small sphere of it in water absorbs with its most prominent peak at 0.57 eV, where its cross-section for each volume is 4.7 μm² per μm³ and ε is −2.6 + 5.7i for the polarisation that absorbs most. By 5 eV that cross-section has risen further, to 44. The sphere's plasmon needs ε₁ near −3.5 and a small ε₂.", "From 0.3 eV, the lowest energy that is looked at, to 0.40 eV the crystal is hyperbolic: ε₁ is negative for one polarisation and positive for another, and in both larger in size than ε₂. The loss matters least at 0.30 eV, where ε is −36 + 22i along b and 26 + 15i along a. Its upper end is set by the negative ε₁, and just beyond it ε is −14 + 14i along b.", "The remaining notes are on the crystal's structure and ground state.", "The crystal lies 49 meV per atom above another structure of this formula, a measured one (COD 1538595) in space group Pnma."]}, "run_times": {"this_property": ["r²SCAN single point with independent-particle optics (9 atoms, 400 k-points, 105 bands, k·p interpolation between the k-points): 86 s on 4 vCPUs (Intel Xeon)."]}}